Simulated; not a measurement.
{"material": "amorphous SiO₂/largely crystalline HfO₂ with an oxide layer of Mo, at 10.9×10¹⁴ cations/cm²", "family": "thinner and thicker dipole layers between amorphous silica and largely crystalline hafnia", "design": {"dopant": "Mo", "codopant": null, "share": 50, "cations": 12}, "added_cations_1e14_per_cm2": {"Mo": 10.88}, "method": "Learned potentials made this structure. NEP89 quenched the two films, and PET-MAD relaxed them, and then, with every mass set to 25 u, melted the middle of the stack at 5000 K, held it at 3200 K for 4.5 ps, cooled it to 1400 K in 9 ps and then to 100 K, and relaxed it. r²SCAN at 500 eV (PAW, Γ point, dipole correction) then relaxed it for up to 12 steps, towards 0.12 eV/Å. Atoms tagged 0 stayed where the potentials put them, and those tagged 2 moved as one body. The undoped stacks' and crystalline oxides' values were calculated beforehand in the DFT code, with the same PAW files. A threshold shift is the vacuum step of a blank, which is the same stack with a layer of HfO₂, less this stack's. The blank's layer has as many cations as this one. What HSE06 adds to the blank is taken from a blank with eight. No cell was tested for whether bonds still join the silica to the hafnia.", "check_against_measurements": "At this dose the method failed its check. With La, Al and Y, mean shifts from the blank were 0.37 V off, where predicting no shift gives 0.29, though the three came out in the measured order. From the stack with no layer, which wasn't the check's zero, they were 0.20 V off. The measured values were interpolated or scaled from other doses, and the other elements and quantities are unchecked at this one. No measured shift was compared for Mo.", "limits": "There is no silicon channel, gate metal or fixed charge, and the layer was put at the interface by hand. The potentials have no explicit long-range electrostatics. PET-MAD's energies favour large dipoles more than r²SCAN's do, so it probably exaggerates differences between layers. The slab's free faces can set its gap. The melt's height is fixed by an assumed volume for each oxide, which the added thickness mostly repeats.", "note": "This is one small glass. Its step scatters from glass to glass by 0.6 to 1.2 V, depending on the layer, so only the mean of many is a prediction. A state's shares are as the DFT code divides it among the atoms, and another division would give other shares.", "zero_of_the_shifts": "The blank only adds HfO₂ to HfO₂, which should shift nothing, yet its vacuum step lies 0.41 ± 0.05 V from that of the stack with no layer, for an unknown cause. So the zero of these shifts is unsure by about that much, and those from the blank were mostly more negative than the measured ones.", "threshold_shift_of_all_cells_V": {"mean": -0.455, "standard_error": 0.092, "cells": 126, "mean_from_the_stack_with_no_layer": -0.041}, "r2SCAN": {"vacuum_step_hafnia_less_silica_eV": -1.551, "slab_gap_eV": 1.883, "highest_filled_state_shares": {"O": 0.95, "Si": 0.0, "Hf": 0.05, "Mo": 0.0}, "lowest_empty_state_shares": {"O": 0.37, "Si": 0.0, "Hf": 0.01, "Mo": 0.62}, "threshold_shift_V": 0.081, "largest_force_left_eV_per_angstrom": 0.57, "dopants": {"Mo": {"effective_coordination_number": 3.84, "oxygen_bond_angstrom": 1.779, "share_of_its_oxygens_on_Si": 0.1, "share_of_its_oxygens_on_Hf": 0.22}}, "Si_O_Si_bridges": 46, "oxygens_on_one_Si": 4, "O_O_bonds": 0}, "structure_from_the_learned_potentials": {"cell_angstrom": [10.5, 10.5, 33.0], "elements": "O O O O O Si Si O Si Si Si O Si Si O O O Si O Si Si O O Si Si Si O O O O O Si O O O O O O O O Si O O O Si O O O O O O O O Si O O O Si Si O Si Si Si O Si O Si O O O O O Hf O O O Hf O Hf O O O O O O O Hf O O O Hf Hf O O O O Hf O O O O O O Hf Hf O Hf O Hf O O Hf O O Hf Hf O O Hf O Hf O Hf O Hf O Hf O O Hf O Hf O O Hf O O O O O O O Hf Hf O O O O O O Mo O O O O O O O Mo O O Mo O Mo Mo O O O Mo O O O O O O Mo O O O Mo Mo Mo O O O O O O Mo O O Mo", "tags": "101011000000111100101101001100010011001110100001010111001011010010110110211222221212112212212221212111111112222111222112211211122212121221211211111111111111111111111111111111111111111111111111", "positions_angstrom": [[9.841, 7.486, 10.707], [6.463, 9.793, 5.297], [8.252, 6.02, 12.232], [7.145, 3.904, 5.678], [5.927, 4.684, 12.343], [9.325, 0.808, 9.062], [5.062, 9.721, 6.135], [4.737, 3.018, 6.221], [2.286, 0.317, 6.214], [1.471, 7.931, 7.483], [6.609, 5.971, 8.57], [3.157, 4.156, 7.951], [1.984, 5.586, 11.92], [9.562, 5.991, 11.284], [1.246, 8.127, 9.067], [2.658, 4.654, 13.084], [5.326, 6.929, 8.195], [5.747, 4.28, 6.412], [2.432, 6.975, 12.738], [3.699, 2.698, 7.41], [0.3, 8.713, 10.241], [4.797, 1.722, 11.052], [3.79, 0.089, 5.578], [5.892, 3.554, 13.525], [8.681, 3.822, 6.246], [6.807, 9.943, 8.564], [9.921, 9.99, 9.787], [4.008, 8.733, 11.018], [4.597, 8.189, 6.025], [6.177, 4.528, 7.963], [0.676, 4.201, 8.59], [3.639, 1.716, 9.946], [8.748, 3.639, 7.865], [8.982, 10.395, 5.358], [0.375, 5.49, 12.082], [6.715, 5.845, 10.14], [1.889, 9.407, 6.926], [8.011, 6.479, 7.849], [9.742, 2.214, 9.784], [7.689, 0.734, 9.031], [2.163, 4.203, 9.247], [4.516, 2.015, 8.629], [0.521, 0.64, 13.854], [9.978, 0.842, 7.574], [9.97, 1.032, 5.958], [5.452, 10.163, 7.674], [8.366, 7.775, 5.535], [2.492, 2.863, 10.108], [2.732, 6.909, 7.231], [1.344, 9.187, 11.401], [0.962, 0.732, 5.35], [9.404, 6.249, 15.268], [2.835, 0.311, 9.982], [2.822, 9.816, 11.283], [9.45, 2.54, 5.598], [2.49, 1.681, 7.088], [6.04, 7.449, 12.021], [7.912, 9.303, 5.876], [5.609, 8.846, 11.31], [6.424, 9.104, 9.911], [9.066, 6.73, 6.59], [6.706, 5.996, 11.737], [4.341, 6.862, 6.886], [4.889, 5.607, 5.981], [4.792, 0.898, 12.441], [9.337, 5.275, 5.908], [9.724, 3.709, 9.138], [5.818, 10.132, 12.321], [0.046, 7.358, 6.92], [2.371, 5.404, 10.351], [9.262, 4.848, 10.172], [7.828, 9.237, 7.51], [9.536, 9.353, 26.163], [8.773, 2.538, 17.435], [1.262, 4.106, 21.588], [0.149, 0.604, 25.884], [6.868, 7.603, 27.254], [5.716, 2.353, 27.693], [4.277, 2.352, 26.174], [2.908, 9.345, 27.636], [9.256, 9.325, 23.997], [0.464, 5.854, 27.699], [9.223, 7.588, 22.084], [5.717, 5.857, 27.693], [0.304, 5.939, 20.056], [6.527, 4.102, 22.002], [6.869, 4.104, 27.259], [2.907, 5.848, 27.647], [3.973, 9.374, 24.044], [0.15, 4.102, 25.887], [9.534, 2.354, 26.166], [2.603, 7.609, 23.54], [2.871, 0.602, 25.688], [5.397, 4.102, 25.878], [2.908, 2.344, 27.652], [1.299, 0.759, 21.628], [9.535, 5.854, 26.162], [3.994, 4.152, 22.133], [0.465, 2.351, 27.703], [9.277, 5.896, 24.028], [4.017, 2.256, 23.926], [6.729, 9.358, 23.831], [9.338, 4.15, 22.167], [5.358, 2.504, 22.317], [10.458, 5.926, 22.304], [3.982, 7.573, 22.147], [10.432, 9.292, 22.264], [5.398, 7.6, 25.868], [4.28, 5.85, 26.173], [2.874, 7.59, 25.688], [8.156, 2.357, 27.631], [7.846, 7.608, 23.583], [0.572, 4.217, 17.984], [3.968, 5.848, 24.056], [1.617, 7.599, 27.273], [1.615, 4.098, 27.279], [8.124, 4.103, 25.674], [1.211, 7.624, 22.0], [5.291, 5.895, 22.344], [8.124, 0.608, 25.674], [6.865, 0.604, 27.257], [3.628, 0.119, 21.935], [2.562, 0.58, 23.594], [8.156, 9.354, 27.624], [2.656, 4.109, 23.565], [9.276, 2.328, 23.998], [7.79, 0.607, 23.568], [2.872, 4.091, 25.695], [0.466, 9.351, 27.7], [4.281, 9.35, 26.165], [9.785, 2.452, 20.157], [1.617, 0.6, 27.275], [1.461, 2.393, 23.595], [0.152, 7.604, 25.879], [7.879, 4.135, 23.578], [5.717, 9.353, 27.687], [8.156, 5.857, 27.626], [6.272, 0.655, 22.125], [8.126, 7.601, 25.672], [6.488, 7.6, 22.074], [6.735, 5.839, 23.839], [5.395, 0.604, 25.872], [10.364, 2.334, 22.252], [5.297, 9.258, 22.312], [4.396, 1.968, 20.441], [1.623, 7.231, 15.362], [8.587, 1.001, 15.034], [8.074, 5.426, 19.36], [6.767, 2.403, 23.853], [2.22, 7.829, 19.118], [0.569, 7.63, 19.237], [1.405, 9.442, 23.696], [2.193, 4.676, 15.586], [7.72, 0.41, 19.164], [6.852, 6.892, 14.882], [2.89, 4.996, 19.364], [5.581, 9.749, 17.393], [10.381, 9.012, 20.102], [6.177, 5.631, 15.761], [5.369, 5.891, 20.296], [10.412, 0.485, 18.249], [6.418, 5.253, 19.007], [1.461, 5.76, 23.662], [7.921, 2.532, 15.615], [10.191, 7.691, 15.561], [8.78, 10.243, 12.527], [7.3, 7.983, 18.63], [6.155, 3.578, 18.86], [2.896, 1.017, 20.372], [4.241, 6.624, 14.941], [3.3, 0.225, 12.576], [5.172, 2.097, 13.458], [6.443, 2.037, 16.205], [9.097, 9.112, 15.749], [7.448, 3.226, 13.926], [9.648, 10.168, 13.976], [5.374, 9.368, 20.219], [1.905, 2.477, 19.586], [5.609, 6.103, 17.417], [2.702, 6.135, 14.423], [6.464, 9.465, 18.806], [1.448, 4.243, 19.687], [1.585, 2.039, 16.424], [9.978, 3.435, 15.29], [0.001, 7.577, 17.516], [9.245, 0.57, 22.099], [2.96, 10.43, 19.113], [7.52, 4.566, 16.186], [9.164, 1.458, 18.81], [5.222, 4.315, 14.803], [10.458, 8.406, 13.852], [0.909, 3.562, 16.268]]}, "structure_after_r2SCAN": {"cell_angstrom": [10.5, 10.5, 33.0], "elements": "O O O O O Si Si O Si Si Si O Si Si O O O Si O Si Si O O Si Si Si O O O O O Si O O O O O O O O Si O O O Si O O O O O O O O Si O O O Si Si O Si Si Si O Si O Si O O O O O Hf O O O Hf O Hf O O O O O O O Hf O O O Hf Hf O O O O Hf O O O O O O Hf Hf O Hf O Hf O O Hf O O Hf Hf O O Hf O Hf O Hf O Hf O Hf O O Hf O Hf O O Hf O O O O O O O Hf Hf O O O O O O Mo O O O O O O O Mo O O Mo O Mo Mo O O O Mo O O O O O O Mo O O O Mo Mo Mo O O O O O O Mo O O Mo", "tags": "101011000000111100101101001100010011001110100001010111001011010010110110211222221212112212212221212111111112222111222112211211122212121221211211111111111111111111111111111111111111111111111111", "positions_angstrom": [[9.851, 7.52, 10.704], [6.463, 9.793, 5.297], [8.303, 6.035, 12.232], [7.145, 3.904, 5.678], [6.038, 4.649, 12.357], [9.34, 0.815, 9.069], [5.062, 9.721, 6.135], [4.737, 3.018, 6.221], [2.286, 0.317, 6.214], [1.471, 7.931, 7.483], [6.609, 5.971, 8.57], [3.157, 4.156, 7.951], [2.029, 5.5, 11.988], [9.61, 6.022, 11.284], [1.257, 8.141, 9.068], [2.588, 4.469, 13.124], [5.326, 6.929, 8.195], [5.747, 4.28, 6.412], [2.652, 6.793, 12.861], [3.699, 2.698, 7.41], [0.335, 8.732, 10.257], [4.786, 1.754, 11.069], [3.79, 0.089, 5.578], [6.044, 3.518, 13.54], [8.681, 3.822, 6.246], [6.807, 9.943, 8.564], [9.967, 10.03, 9.832], [4.047, 8.697, 11.036], [4.597, 8.189, 6.025], [6.177, 4.528, 7.963], [0.676, 4.201, 8.59], [3.643, 1.705, 9.948], [8.748, 3.639, 7.865], [8.982, 10.395, 5.358], [0.422, 5.589, 12.117], [6.742, 5.831, 10.138], [1.889, 9.407, 6.926], [8.011, 6.479, 7.849], [9.735, 2.226, 9.789], [7.702, 0.721, 9.045], [2.164, 4.185, 9.252], [4.516, 2.015, 8.629], [0.774, 0.848, 13.648], [9.978, 0.842, 7.574], [9.97, 1.032, 5.958], [5.452, 10.163, 7.674], [8.366, 7.775, 5.535], [2.467, 2.82, 10.079], [2.732, 6.909, 7.231], [1.399, 9.142, 11.434], [0.962, 0.732, 5.35], [9.424, 6.661, 15.919], [2.879, 0.28, 10.006], [2.875, 9.79, 11.309], [9.45, 2.54, 5.598], [2.49, 1.681, 7.088], [6.078, 7.43, 12.019], [7.912, 9.303, 5.876], [5.65, 8.821, 11.3], [6.444, 9.071, 9.891], [9.066, 6.73, 6.59], [6.763, 5.986, 11.735], [4.341, 6.862, 6.886], [4.889, 5.607, 5.981], [4.862, 0.894, 12.433], [9.337, 5.275, 5.908], [9.725, 3.717, 9.138], [5.889, 10.133, 12.266], [0.046, 7.358, 6.92], [2.398, 5.343, 10.404], [9.313, 4.864, 10.188], [7.828, 9.237, 7.51], [9.628, 9.353, 26.294], [9.02, 2.682, 17.498], [1.417, 4.069, 21.721], [0.241, 0.604, 26.015], [6.959, 7.603, 27.385], [5.808, 2.353, 27.824], [4.369, 2.352, 26.305], [3.0, 9.345, 27.767], [9.36, 9.33, 24.133], [0.556, 5.854, 27.83], [9.368, 7.593, 22.21], [5.809, 5.857, 27.824], [0.559, 5.963, 20.21], [6.658, 4.073, 22.128], [6.96, 4.104, 27.39], [2.999, 5.848, 27.778], [4.079, 9.362, 24.162], [0.241, 4.102, 26.018], [9.625, 2.354, 26.297], [2.754, 7.613, 23.653], [2.963, 0.602, 25.819], [5.488, 4.102, 26.008], [3.0, 2.344, 27.783], [1.555, 0.923, 21.764], [9.627, 5.854, 26.293], [4.123, 4.137, 22.272], [0.556, 2.351, 27.834], [9.382, 5.896, 24.146], [4.12, 2.257, 24.061], [6.85, 9.365, 23.966], [9.465, 4.154, 22.292], [5.492, 2.486, 22.468], [10.564, 5.898, 22.425], [4.115, 7.576, 22.257], [10.532, 9.296, 22.418], [5.49, 7.6, 25.999], [4.371, 5.85, 26.304], [2.966, 7.59, 25.819], [8.247, 2.357, 27.762], [7.959, 7.601, 23.717], [0.876, 4.261, 18.068], [4.073, 5.863, 24.167], [1.708, 7.599, 27.404], [1.706, 4.098, 27.41], [8.216, 4.103, 25.805], [1.358, 7.606, 22.008], [5.427, 5.882, 22.44], [8.216, 0.608, 25.805], [6.957, 0.604, 27.388], [3.83, 0.196, 22.082], [2.697, 0.616, 23.717], [8.247, 9.354, 27.755], [2.77, 4.116, 23.699], [9.377, 2.335, 24.114], [7.934, 0.615, 23.703], [2.964, 4.091, 25.826], [0.557, 9.351, 27.831], [4.373, 9.35, 26.296], [9.978, 2.536, 20.267], [1.708, 0.6, 27.406], [1.556, 2.42, 23.799], [0.244, 7.604, 26.01], [7.992, 4.123, 23.709], [5.808, 9.353, 27.818], [8.248, 5.857, 27.757], [6.458, 0.662, 22.25], [8.218, 7.601, 25.803], [6.617, 7.603, 22.211], [6.841, 5.827, 23.955], [5.486, 0.604, 26.003], [10.525, 2.359, 22.386], [5.442, 9.272, 22.446], [4.629, 1.982, 20.528], [1.597, 6.68, 15.465], [9.046, 1.193, 15.166], [8.231, 5.309, 19.386], [6.87, 2.398, 24.009], [2.761, 7.892, 19.636], [1.111, 7.731, 19.726], [1.542, 9.441, 23.758], [2.584, 4.282, 15.61], [7.841, 0.588, 19.266], [6.951, 6.849, 14.738], [3.092, 5.012, 19.563], [5.863, 9.61, 17.544], [10.822, 9.201, 20.315], [6.286, 5.694, 15.75], [5.58, 5.906, 20.394], [10.536, 0.555, 18.413], [6.572, 5.33, 19.024], [1.572, 5.786, 23.762], [8.134, 2.648, 15.662], [10.469, 7.934, 16.148], [9.083, 9.91, 12.962], [7.681, 8.105, 18.946], [6.143, 3.718, 18.717], [3.105, 1.078, 20.484], [4.319, 6.491, 15.204], [3.384, 0.192, 12.595], [5.32, 2.066, 13.452], [6.726, 1.977, 16.238], [9.457, 9.368, 16.232], [7.604, 3.173, 13.934], [10.095, 10.312, 14.257], [5.569, 9.396, 20.362], [2.114, 2.509, 19.678], [5.976, 6.32, 17.438], [2.836, 5.896, 14.527], [6.717, 9.516, 18.996], [1.63, 4.268, 19.807], [1.432, 1.904, 16.488], [10.197, 3.712, 15.346], [0.655, 7.737, 17.918], [9.437, 0.576, 22.229], [3.131, 10.482, 19.229], [7.647, 4.588, 16.124], [9.317, 1.595, 18.902], [5.399, 4.28, 14.824], [11.109, 8.699, 14.541], [1.098, 3.532, 16.338]]}, "run_times": ["melt and quench of 2 cells with the learned potential PET-MAD, 64 runs (192 atoms): 2,609 to 7,186 s each on 4 vCPUs (AMD EPYC, Intel Xeon).", "r²SCAN relaxation, 127 runs (192 atoms): 134 to 1,825 s each on 16 vCPUs (AMD EPYC, Intel Xeon).", "HSE06 single point, 4 runs (192 atoms): 673 to 874 s each on 16 vCPUs (AMD EPYC)."]}